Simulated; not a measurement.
{"formula": "Na2BaNpF8", "space_group": "I-4m2", "property": "electric field gradients and quadrupole couplings", "method": {"name": "r²SCAN+U (U = 1 eV on Np)", "program": "dft", "known_error": "In our tests on 74 crystals, none a known magnet or with a U, 83 quadrupole couplings lay typically 10% from the measured ones, but small ones can be far off, and in four salts with nearly degenerate d orbitals Fe's Mössbauer splittings were mostly 1.6 to 3 times too large."}, "notes": ["The gradients are for atoms at rest. Vzz is the tensor's principal value of largest size. A coupling is the size of eQVzz/h, for the isotope's tabulated quadrupole moment Q (Stone, IAEA, INDC(NDS)-0833, 2021). A site's number counts its element's sites in the structure's order.", "Spin–orbit coupling is left out, which can move the gradients at and beside Np. In our tests it moved some heavy elements' by next to nothing, and Bi's in Bi₂Se₃ by over half.", "The gradients are those of the magnetic state, whose order, uneven filling of the orbitals or slight distortion can give a site a gradient or an asymmetry that the structure's symmetry forbids. Where it makes a site's atoms differ, the largest is given. An NQR line leaves out the hyperfine field of that order, which would split it.", "The remaining notes are on the crystal's structure and ground state.", "The ground state's moments on neptunium are the spins alone, without the orbital moments that spin–orbit coupling brings. The real moments on neptunium, and their order, may be quite different, or they may vanish.", "With spin–orbit coupling a gap in r²SCAN+U is usually too narrow, so it needn't be nearer the real one than the gap without.", "r²SCAN+U can choose the wrong magnetic order, or give one to a crystal that really has none."], "caution": "The crystal's structure or ground state is in some doubt; see the notes after the results.", "structure": {"cell": {"a": 5.659, "c": 11.604}, "sites": [["Na", "2a", 0, 0, 0], ["Na", "2c", 0, 0.5, 0.25], ["Ba", "2b", 0, 0, 0.5], ["Np", "2d", 0, 0.5, 0.75], ["F", "16j", 0.227, 0.2597, 0.863]], "relaxed_in": "r²SCAN+U (U = 1 eV on Np)", "starting_structure": "a calculated one from the Alexandria database"}, "values": {"sites": {"Na1": {"Vzz_1e21_V_per_m2": -0.58, "asymmetry": 0.0, "Vzz_axis": "along c", "isotope": "23Na", "quadrupole_coupling_size_MHz": 1.45, "highest_NQR_line_MHz": 0.724}, "Na2": {"Vzz_1e21_V_per_m2": 0.42, "asymmetry": 0.0, "Vzz_axis": "along c", "isotope": "23Na", "quadrupole_coupling_size_MHz": 1.04, "highest_NQR_line_MHz": 0.522}, "Ba": {"Vzz_1e21_V_per_m2": -6.05, "asymmetry": 0.0, "isotope": "137Ba", "quadrupole_coupling_size_MHz": 34.5, "highest_NQR_line_MHz": 17.3}, "Np": {"Vzz_1e21_V_per_m2": null}, "F": {"Vzz_1e21_V_per_m2": 4.19, "asymmetry": 0.2}}}, "ground_state": {"method": "r²SCAN+U", "program": "dft", "energy_above_hull_meV_per_atom": 24, "magnetic_order": "ferromagnetic", "kind_of_order_is_decided_in_this_method": false}, "notes_on_the_results": {"notes": ["In 10²¹ V/m², Vzz comes out as +3.15 (asymmetry 0.00) at Np. That isn't given as a value, since the f shell may be partly filled, and this calculation can't be relied on for which of its orbitals are filled.", "The remaining notes are on the crystal's structure and ground state.", "The magnetic order is undecided, since the lowest states are too close to rank with confidence.", "The electrons with a U may settle in several states, and this is the lowest that a search found in this cell."]}, "run_times": {"this_property": ["r²SCAN+U single point with electric field gradients (12 atoms, 256 k-points, spin-polarised): 73 s on 4 vCPUs (Intel Xeon)."]}}